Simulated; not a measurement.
{"formula": "Ni2HfAl", "space_group": "P6_3/mmc", "property": "plasma frequency and Fermi velocity", "method": {"name": "r²SCAN", "program": "The DFT code and BoltzTraP2 26.3.1", "known_error": "In our tests on 28 metals, its plasma frequencies missed the measured ones by 13% in the median and were mostly too high, most of all in the magnets Fe and FeSn, at 1.7 and 2.6 times the measured."}, "notes": ["BoltzTraP2 interpolated the bands from 2304 irreducible k-points. The sums over the Fermi surface are at 300 K, without spin–orbit coupling. The plasma frequency is Drude's, unscreened. All electrons are taken to have one mean free path λ, which isn't calculated. Correlations that make electrons heavier are left out."], "structure": {"cell": {"a": 4.05, "c": 7.995}, "sites": [["Ni", "4f", "1/3", "2/3", 0.5845], ["Hf", "2c", "1/3", "2/3", 0.25], ["Al", "2a", 0, 0, 0]], "relaxed_in": "r²SCAN", "starting_structure": "a calculated one from the Alexandria database"}, "values": {"plasma_frequency_eV": 4.51, "rms_fermi_velocity_1e5_m_per_s": 4.21, "resistivity_times_mean_free_path_1e-16_ohm_m2": 11.0, "lowest_plasma_frequency_eV": 3.62, "highest_plasma_frequency_eV": 4.89, "resistivity_times_mean_free_path_along_best_axis_1e-16_ohm_m2": 9.49, "resistivity_times_mean_free_path_along_worst_axis_1e-16_ohm_m2": 16.4}, "ground_state": {"method": "r²SCAN", "program": "dft", "energy_above_hull_meV_per_atom": 0, "magnetic_order": "none"}, "notes_on_the_results": {"notes": ["The plasma frequency is 4.89 eV in the ab plane and 3.62 along c, with a root mean square of 4.51. On their own k-mesh, these sums have 0.62 states per eV and atom at the Fermi level.", "The resistivity times λ is 9.49 × 10⁻¹⁶ Ω m² in the ab plane and 16.4 along c, with a harmonic mean of 11.0."]}, "run_times": {"this_property": ["r²SCAN single point with band energies, 2 runs (8 atoms, 500 k-points): 14 s (bands at 76 k-points) and 16 s (bands at 150 k-points) on 4 vCPUs (AMD EPYC).", "r²SCAN single point with band energies, 8 runs (8 atoms, 500 k-points): from 8 s (bands at 392 k-points) to 16 s (bands at 1,152 k-points) on 16 vCPUs (AMD EPYC), summing to 1.7 min.", "BoltzTraP2, band interpolation and Boltzmann transport, 5 runs (8 atoms, 5 bands): from 5 s (76 irreducible k-points) to 50 s (2,304 irreducible k-points) on 4 vCPUs (AMD EPYC), summing to 75 s.", "Together these used 35 vCPU-minutes."]}}